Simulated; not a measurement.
{"formula": "Ba12InC18H4", "space_group": "C2/m", "property": "Bader charges", "method": {"name": "r²SCAN+rVV10, with Bader's analysis of the density", "program": "our DFT code", "known_error": "In our tests on over 100 crystals, our DFT code's and VASP's mean charges of an element differed by 0.01 e in the median, and by about 0.3 e at most, in perchlorates, where our DFT code's match a calculation with all the electrons."}, "notes": ["Sites are numbered by element in the order of the structure's list, and are given only where an element's atoms differ by 0.05 e or more.", "A Bader charge is not an oxidation state: in a salt it's usually smaller, and in an alloy it also counts how the atoms share the space.", "Our own script averages the atoms' charges, and gives any maximum of the density on a bond between two like atoms of a non-metal or metalloid to those atoms.", "Electrons between the atoms, as in an electride, count as an atom's unless the density has a maximum there.", "The remaining notes are on the crystal's structure and ground state.", "r²SCAN+rVV10 can give a metal moments that are too large, or that the real one lacks, and can choose the wrong order."], "caution": "The crystal's structure or ground state is in some doubt; see the notes after the results.", "structure": {"cell": {"a": 16.161, "b": 11.381, "c": 16.157, "beta": 90.45}, "sites": [["Ba", "4i", 0.0028, 0, 0.3071], ["Ba", "4i", 0.1893, 0, 0.5009], ["Ba", "4i", 0.3033, 0, 0.0001], ["Ba", "4i", 0.4959, 0, 0.8067], ["Ba", "8j", 0.095, 0.311, 0.5955], ["Ba", "8j", 0.0969, 0.1955, 0.0965], ["Ba", "8j", 0.1501, 0.1954, 0.847], ["Ba", "8j", 0.1558, 0.3047, 0.3468], ["In", "4i", 0.2515, 0, 0.25], ["C", "4g", 0, 0.3646, 0], ["C", "4h", 0, 0.1437, 0.5], ["C", "4i", 0.0153, 0, 0.8665], ["C", "4i", 0.0682, 0, 0.9289], ["C", "4i", 0.1297, 0, 0.9827], ["C", "4i", 0.1759, 0, 0.6795], ["C", "4i", 0.3171, 0, 0.8206], ["C", "4i", 0.3617, 0, 0.5207], ["C", "4i", 0.4247, 0, 0.5728], ["C", "4i", 0.4782, 0, 0.6346], ["C", "8j", 0.0566, 0.1538, 0.4421], ["C", "8j", 0.0579, 0.3566, 0.9435], ["C", "8j", 0.1709, 0.1153, 0.6745], ["C", "8j", 0.1783, 0.3848, 0.1749], ["H", "4e", 0.25, 0.25, 0], ["H", "4f", 0.25, 0.25, 0.5], ["H", "8j", 0.0031, 0.2502, 0.2487]], "relaxed_in": "r²SCAN+rVV10", "starting_structure": "a measured one from the Crystallography Open Database"}, "values": {"mean_charges_e": {"Ba": 1.4, "In": -1.23, "C": -0.71, "H": -0.72}, "charges_of_unlike_sites_e": {"C1": -1.03, "C2": -1.04, "C3": -0.54, "C4": -1.04, "C5": -0.53, "C6": -1.03, "C7": -1.04, "C8": -0.53, "C9": -1.06, "C10": -0.54, "C11": -0.56, "C12": -0.54, "C13": -0.53, "C14": -0.53}, "mean_basin_volumes_Å3": {"Ba": 27.6, "In": 66.4, "C": 15.9, "H": 14.8}}, "ground_state": {"method": "r²SCAN+rVV10", "program": "our DFT code", "energy_above_hull_meV_per_atom": 183, "magnetic_order": "antiferromagnetic"}, "notes_on_the_results": {"notes": ["The remaining notes are on the crystal's structure and ground state.", "Its volume ends 7% larger than in the measured structure from which it began, which is beyond the usual error.", "The crystal's relaxation began in space group Im-3 with 35 atoms in the primitive cell, and didn't keep that symmetry.", "Against the structure on which the magnetic orders were first compared, the lowest one's relaxation shifts atoms by up to 0.14 Å."]}, "run_times": {"this_property": ["Our DFT code, r²SCAN+rVV10 single point with Bader charges, with its SCF unconverged (140 atoms, 30 k-points, spin-polarised): 25 min on 32 vCPUs (AMD EPYC).", "Our DFT code, r²SCAN+rVV10 single point with Bader charges (140 atoms, 30 k-points, spin-polarised): 77 min on 32 vCPUs (Intel Xeon).", "Together these used 55 vCPU-hours."]}}